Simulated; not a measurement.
{"formula": "Hf2ZrNi4Bi2Sb2", "space_group": "I-42m", "property": "Bader charges", "method": {"name": "r²SCAN, with Bader's analysis of the density", "program": "our DFT code", "known_error": "In our tests on over 100 crystals, our DFT code's and VASP's mean charges of an element differed by 0.01 e in the median, and by about 0.3 e at most, in perchlorates, where our DFT code's match a calculation with all the electrons."}, "notes": ["A Bader charge is not an oxidation state: in a salt it's usually smaller, and in an alloy it also counts how the atoms share the space.", "Our own script averages the atoms' charges, and gives any maximum of the density on a bond between two like atoms of a non-metal or metalloid to those atoms.", "The values leave out spin–orbit coupling.", "The remaining notes are on the crystal's structure and ground state.", "Without spin–orbit coupling, the gap in r²SCAN of a compound of Pb, Bi or Po can be far wider than the real one, as it is in PbTe and Bi₂Te₃."], "structure": {"cell": {"a": 6.101, "c": 12.155}, "sites": [["Hf", "4d", 0, 0.5, 0.25], ["Zr", "2a", 0, 0, 0], ["Ni", "8i", 0.2383, 0.2383, 0.1342], ["Bi", "4c", 0, 0.5, 0], ["Sb", "4e", 0, 0, 0.2621]], "relaxed_in": "r²SCAN", "starting_structure": "a calculated one from the Open Quantum Materials Database"}, "values": {"mean_charges_e": {"Hf": 1.6, "Zr": 1.53, "Ni": -0.76, "Bi": -0.46, "Sb": -0.38}, "mean_basin_volumes_Å3": {"Hf": 14.7, "Zr": 15.1, "Ni": 16.6, "Bi": 30.7, "Sb": 26.9}}, "ground_state": {"method": "r²SCAN", "program": "our DFT code", "energy_above_hull_meV_per_atom": 0, "magnetic_order": "none"}, "run_times": {"this_property": ["Our DFT code, r²SCAN single point with Bader charges (11 atoms, 200 k-points): 41 s on 4 vCPUs (AMD EPYC)."]}}